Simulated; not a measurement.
{"formula": "Tl2YNpO8", "space_group": "Cmmm", "property": "electric field gradients and quadrupole couplings", "method": {"name": "r²SCAN", "program": "dft", "known_error": "In our tests on 74 crystals, 83 quadrupole couplings of various elements lay typically 10% from the measured ones, and within 25% four times in five, though small ones can be far off."}, "notes": ["The gradients are for atoms at rest. Vzz is the tensor's principal value of largest size. A coupling is the size of eQVzz/h, for the isotope's tabulated quadrupole moment Q (Stone, IAEA, INDC(NDS)-0833, 2021). A site's number counts its element's sites in the structure's order.", "Spin–orbit coupling is left out, which can move the gradients at and beside Tl and Np. In our tests it moved some heavy elements' by next to nothing, and Bi's in Bi₂Se₃ by over half.", "We haven't compared a gradient at Tl with measurement, so the known error doesn't cover it.", "The remaining notes are on the crystal's structure and ground state.", "Where empty 5f levels set the gap, that in r²SCAN can be far narrower than a hybrid functional's, and we haven't tested it against measurement.", "With spin–orbit coupling a gap in r²SCAN is usually too narrow, so it needn't be nearer the real one than the gap without."], "caution": "Some of these results are doubtful; see the notes after them.", "values": {"sites": {"Tl": {"Vzz_1e21_V_per_m2": 33.7, "asymmetry": 0.4}, "Y": {"Vzz_1e21_V_per_m2": 13.8, "asymmetry": 0.74}, "Np": {"Vzz_1e21_V_per_m2": null}, "O1": {"Vzz_1e21_V_per_m2": 7.89, "asymmetry": 0.87, "Vzz_axis": "along c", "isotope": "17O", "quadrupole_coupling_size_MHz": 4.88, "highest_NQR_line_MHz": 1.32}, "O2": {"Vzz_1e21_V_per_m2": -7.35, "asymmetry": 0.2, "Vzz_axis": "along b", "isotope": "17O", "quadrupole_coupling_size_MHz": 4.55, "highest_NQR_line_MHz": 1.35}, "O3": {"Vzz_1e21_V_per_m2": 5.01, "asymmetry": 0.16, "Vzz_axis": "at 14° to its shortest bond (to Np)", "isotope": "17O", "quadrupole_coupling_size_MHz": 3.1, "highest_NQR_line_MHz": 0.925}}}, "structure": {"cell": {"a": 7.13, "b": 7.404, "c": 6.796}, "sites": [["Tl", "4k", 0, 0, 0.2468], ["Y", "2b", 0.5, 0, 0], ["Np", "2c", 0.5, 0, 0.5], ["O", "4g", 0.1948, 0, 0], ["O", "4h", 0.2024, 0, 0.5], ["O", "8n", 0, 0.3263, 0.2809]], "relaxed_in": "r²SCAN", "starting_structure": "a calculated one from the Alexandria database"}, "ground_state": {"method": "r²SCAN", "program": "dft", "energy_above_hull_meV_per_atom": 76, "magnetic_order": "none"}, "notes_on_the_results": {"notes": ["In 10²¹ V/m², Vzz comes out as −31.9 (asymmetry 0.84) at Np. That isn't given as a value, since the f shell may be partly filled, and this calculation can't be relied on for which of its orbitals are filled.", "By Löwdin's projections, O1's p orbital along the axis of Vzz holds 1.53 electrons, and the two across it 1.71 each on average; O2's p orbital along the axis of Vzz holds 1.72 electrons, and the two across it 1.54 each on average; O3's p orbital along the axis of Vzz holds 1.47 electrons, and the two across it 1.62 each on average. These counts move charge from anions to cations, so they compare only between sites with like neighbours, and to about 0.03 electron. In our tests an imbalance of under 0.2 electron followed the gradient poorly.", "Where the asymmetry is near 1, Vzz's sign and axis say little."]}, "run_times": {"this_property": ["r²SCAN single point with electric field gradients (12 atoms, 216 k-points): 28 s on 4 vCPUs (Intel Xeon).", "r²SCAN single point (12 atoms, 216 k-points): 24 s on 4 vCPUs (Intel Xeon).", "Together these used 3.5 vCPU-minutes."]}}